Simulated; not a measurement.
{"formula": "Ca2Ni3Sn5", "space_group": "Cmc2_1", "property": "electric field gradients and quadrupole couplings", "method": {"name": "r²SCAN", "program": "our DFT code", "known_error": "In our tests on 74 crystals, 83 quadrupole couplings of various elements lay typically 10% from the measured ones, and within 25% four times in five, though small ones can be far off."}, "notes": ["The gradients are for atoms at rest. Vzz is the tensor's principal value of largest size. A coupling is the size of eQVzz/h, for the isotope's tabulated quadrupole moment Q (Stone, IAEA, INDC(NDS)-0833, 2021). A site's number counts its element's sites in the structure's order.", "Spin–orbit coupling is left out, which can move the gradients at and beside Sn. In our tests it moved some heavy elements' by next to nothing, and Bi's in Bi₂Se₃ by over half."], "caution": "Some of these results are doubtful; see the notes after them.", "values": {"sites": {"Ca1": {"Vzz_1e21_V_per_m2": -0.68, "asymmetry": 0.46, "Vzz_axis": "at 37° to its shortest bond (to Ni)", "isotope": "43Ca", "quadrupole_coupling_size_MHz": 0.668, "highest_NQR_line_MHz": 0.14}, "Ca2": {"Vzz_1e21_V_per_m2": 1.33, "asymmetry": 0.99, "isotope": "43Ca", "quadrupole_coupling_size_MHz": 1.31, "highest_NQR_line_MHz": 0.252}, "Ni1": {"Vzz_1e21_V_per_m2": 2.56, "asymmetry": 0.4, "isotope": "61Ni", "quadrupole_coupling_size_MHz": 10.0, "highest_NQR_line_MHz": 5.15}, "Ni2": {"Vzz_1e21_V_per_m2": -0.69, "asymmetry": 0.17, "isotope": "61Ni", "quadrupole_coupling_size_MHz": 2.69, "highest_NQR_line_MHz": 1.35}, "Ni3": {"Vzz_1e21_V_per_m2": 1.91, "asymmetry": 0.51, "isotope": "61Ni", "quadrupole_coupling_size_MHz": 7.48, "highest_NQR_line_MHz": 3.9}, "Sn1": {"Vzz_1e21_V_per_m2": 22.0, "asymmetry": 0.37}, "Sn2": {"Vzz_1e21_V_per_m2": 9.03, "asymmetry": 0.68}, "Sn3": {"Vzz_1e21_V_per_m2": 11.0, "asymmetry": 0.03}, "Sn4": {"Vzz_1e21_V_per_m2": -8.71, "asymmetry": 0.84}, "Sn5": {"Vzz_1e21_V_per_m2": 5.13, "asymmetry": 0.0}}}, "structure": {"cell": {"a": 4.329, "b": 26.093, "c": 7.169}, "sites": [["Ca", "4a", 0, 0.0256, 0], ["Ca", "4a", 0, 0.3276, 0.016], ["Ni", "4a", 0, 0.1076, 0.7424], ["Ni", "4a", 0, 0.2783, 0.524], ["Ni", "4a", 0, 0.4489, 0.7845], ["Sn", "4a", 0, 0.0936, 0.3812], ["Sn", "4a", 0, 0.2037, 0.8148], ["Sn", "4a", 0, 0.2121, 0.2341], ["Sn", "4a", 0, 0.3797, 0.497], ["Sn", "4a", 0, 0.4519, 0.1639]], "relaxed_in": "r²SCAN", "starting_structure": "a calculated one from the Alexandria database"}, "ground_state": {"method": "r²SCAN", "program": "our DFT code", "energy_above_hull_meV_per_atom": 28, "magnetic_order": "none"}, "notes_on_the_results": {"notes": ["The gradient at Ni1, Ni2 and Ni3 is less sure than the known error says. In our repeats of gradients over 0.3 × 10²¹ V/m² that passed our other checks, our DFT code's and VASP's sizes differed by over a quarter at 17 of 48 sites of Ni and 12 of 44 of Ir, against 4% of all others.", "At Ni1, Ni2, Ni3, Sn1, Sn2, Sn3, Sn4 and Sn5, a coarser mesh of k-points may change the gradient by up to a quarter, or by 0.04 × 10²¹ V/m² where it is small.", "Where the asymmetry is near 1, Vzz's sign and axis say little."]}, "run_times": {"this_property": ["Our DFT code, r²SCAN single point with electric field gradients, 2 runs (20 atoms): 44 s (288 k-points) and 1.9 min (450 k-points) on 16 vCPUs (Intel Xeon)."]}}